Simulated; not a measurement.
{"formula": "MnSiO3", "space_group": "C2/c", "property": "the elastic constants, and the bulk, shear and Young's moduli", "method": {"name": "small strains, starting from the crystal as relaxed in revPBE+D3", "program": "our DFT code", "run_in": "revPBE+D3", "as_run": ["Our DFT code strained the relaxed crystal, in revPBE+D3."], "by_quantity": ["bulk modulus: revPBE+D3, Hill's mean"], "in_general": "The cell is strained slightly along each independent direction, its atoms are relaxed, and the elastic constants are read from the stresses, in the ground state's own method and magnetic order. The moduli are Hill's means for a dense polycrystal at 0 K. They say how a perfect crystal gives at first, and nothing of when it yields or breaks. Our DFT code, VASP or ABINIT gives the forces and stresses, and our own scripts fit the constants to them. Outside our DFT code they also relax the atoms, and they correct VASP's stress for its cutoff."}, "notes": ["Our DFT code strained the relaxed crystal, in revPBE+D3."], "caution": "Some of these results are doubtful; see the notes after them.", "structure": {"cell": {"a": 9.771, "b": 9.217, "c": 5.118, "beta": 104.34}, "sites": [["Mn", "4e", 0, 0.1031, 0.25], ["Mn", "4e", 0, 0.7323, 0.25], ["Si", "8f", 0.2022, 0.4136, 0.2667], ["O", "8f", 0.125, 0.2675, 0.1325], ["O", "8f", 0.1255, 0.09, 0.6541], ["O", "8f", 0.1486, 0.4515, 0.5449]], "relaxed_in": "revPBE+D3", "starting_structure": "a measured one from the Crystallography Open Database"}, "values": {"bulk_modulus_in_GPa": 76, "shear_modulus_in_GPa": 39, "Young's_modulus_in_GPa": 100}, "notes_on_the_results": {"notes": ["Elastic constants in GPa (atoms relaxed under strains of about 1%, x along a and y in the plane of a and b): C₁₁ = 178, C₁₂ = 65.6, C₁₃ = 58.4, C₂₂ = 131, C₂₃ = 80.5, C₃₃ = 228, C₄₄ = 60.0, C₅₅ = 25.0, C₆₆ = 47.0, C₁₅ = 37.3, C₂₅ = 29.9, C₃₅ = 46.4, C₄₆ = 5.0.", "A polycrystal, by Hill's mean: bulk modulus 76.3 GPa, shear modulus 39.0 GPa, Young's modulus 100 GPa, Poisson's ratio 0.28. The crystal is so anisotropic that the mean is only a rough guide, since Reuss's and Voigt's bounds put the bulk modulus between 47.5 and 105 GPa and the shear modulus between 29.5 and 48.5 GPa."], "on_the_method": {"caveats": ["D3's coefficients change steeply with this crystal's size, which may have given it a false cell, energy, modulus or magnetic order."]}}, "run_times": {"this_calculation": ["Our DFT code, revPBE+D3 relaxation in a fixed cell for the elastic constants, 9 runs (40 atoms, 54 k-points, spin-polarised): from 62 s (1 step) to 2.6 min (5 steps) on 16 vCPUs, summing to 15 min."]}}